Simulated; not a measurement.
{"formula": "MgNi2IrO6", "space_group": "R3", "property": "Mössbauer parameters", "of": {"nucleus": "193Ir"}, "method": {"name": "r²SCAN", "program": "dft", "known_error": "These runs use the DFT code's usual PAW data, as the ground state did."}, "notes": ["The hyperfine field rests on the calculated magnetic order, leaves out its orbital and dipolar parts, which can be as large, and isn't given as a value. It has hardly been tested at this nucleus, and may be several times off.", "Spin–orbit coupling is left out, which can move the gradients at and beside Ir. In our tests it moved some heavy elements' by next to nothing, and Bi's in Bi₂Se₃ by over half.", "The gradients are those of the magnetic state, whose order, uneven filling of the orbitals or slight distortion can give a site a gradient or an asymmetry that the structure's symmetry forbids.", "The gradient at Ir depends on how its open d shell is filled, which spin–orbit coupling, left out here, can change. In our tests on four salts of Fe with nearly degenerate d orbitals, the splittings were mostly 1.6 to 3 times too large.", "The line was fitted to shifts from −2.26 to +0.26 mm/s, so one outside that range may be further off.", "The remaining notes are on the crystal's structure and ground state.", "The ground state's two gaps alone don't show whether spin–orbit coupling has inverted the bands.", "With spin–orbit coupling a gap in r²SCAN+U is usually too narrow, unless the bands are inverted, so it needn't be nearer the real one than the gap without.", "The magnetic orders were compared without spin–orbit coupling, which is strong on Ir, and can change which is lowest.", "r²SCAN+U can choose the wrong magnetic order, or give one to a crystal that really has none."], "caution": "The crystal's structure or ground state is in some doubt; see the notes after the results.", "values": {"sites": {"Ir": {"isomer_shift_mm_per_s": 0.34, "quadrupole_splitting_mm_per_s": 1.09, "Vzz_1e21_V_per_m2": 7.06, "asymmetry": 0, "Vzz_axis": "along c", "contact_hyperfine_field_T": null}}}, "structure": {"cell": {"a": 5.07, "c": 13.724}, "sites": [["Mg", "3a", 0, 0, 0], ["Ni", "3a", 0, 0, 0.2034], ["Ni", "3a", 0, 0, 0.7083], ["Ir", "3a", 0, 0, 0.5094], ["O", "9b", 0.0074, 0.3596, 0.7725], ["O", "9b", 0.0379, 0.6679, 0.2681]], "relaxed_in": "r²SCAN+U (U = 2.4 eV on Ni)", "starting_structure": "a calculated one from the Alexandria database"}, "ground_state": {"method": "r²SCAN+U", "program": "dft", "energy_above_hull_meV_per_atom": 37, "magnetic_order": "ferrimagnetic"}, "notes_on_the_results": {"notes": ["The parameters are for atoms at rest. Velocities are for the γ ray of 73 keV. They are calculated without the U, on the structure and in the magnetic order that r²SCAN+U gave. The splitting has the sign of eQVzz, for the ground level's tabulated quadrupole moment Q of +751 mb (Stone, IAEA, INDC(NDS)-0833, 2021).", "At Ir the calculation gives a contact hyperfine field of +64.6 T, counted as positive along the crystal's net spin moment.", "By Löwdin's projections in the DFT code, Ir's d orbitals hold 6.67 electrons, and dxy + dx²−y² − (dxz + dyz)/2 − dz² is +0.07, with z along the axis of Vzz. These counts move charge from anions to cations, so they compare only between sites with like neighbours, and to about 0.03 electron. A positive imbalance makes Vzz more positive, but uneven p orbitals, which aren't counted, often outweigh it.", "The isomer shift is against Ir metal, from the density at the nucleus by a straight line that is fitted to the measured shifts of 7 sites. So few sites make the known error itself unsure, and five of them are complex ions, which we calculated in salts of our own choice.", "The remaining notes are on the crystal's structure and ground state.", "The electrons with a U may settle in several states, and this is the lowest that a search found in this cell.", "The crystal has moments on Ir, which has no U, and in our tests on such compounds the gap in r²SCAN+U was typically a third of HSE06's."]}, "run_times": {"this_property": ["r²SCAN single point with electric field gradients (10 atoms, 432 k-points, spin-polarised): 55 s on 4 vCPUs (Intel Xeon).", "r²SCAN single point (10 atoms, 98 k-points, spin-polarised): 26 s on 4 vCPUs (AMD EPYC).", "r²SCAN single point, 2 runs (10 atoms, 432 k-points, spin-polarised): 27 s each on 16 vCPUs (AMD EPYC).", "Together these used 20 vCPU-minutes."]}}